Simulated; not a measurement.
{"formula": "Zr2Zn2C", "space_group": "R-3m", "property": "orbital make-up of the electronic states", "method": {"name": "r²SCAN, with Löwdin's projections of the states", "program": "our DFT code", "known_error": "In our tests on 61 crystals, our DFT code and VASP agreed within 0.05 eV on a centre and 1 point on a share nine times in ten, but another choice of orbitals often changes a share by 10 to 60% of itself, and typically moves a centre by 0.1 eV, or by 0.3 for an early metal's d and 0.7 for a metal's p."}, "notes": ["Our DFT code projects the states on free atoms' orbitals, made orthogonal by Löwdin's method, and our own script averages over energy, so counts and shares are approximate.", "A shell's centre is the mean energy of the middle 80% of its filled states, over all its element's atoms, and its marks are the means around their 10% and 90% points. Its count includes its share of the bonds, so a formally empty shell has one too.", "In our tests against measurement (in arXiv:1505.05245 and arXiv:2007.11150), r²SCAN put the d states of Zn and Cd 1.6 to 3.2 eV too high.", "Energies are from the Fermi level, and states are counted down to −17 eV. A shell may have gaps between its marks, so its centre is a mean and needn't be a level. Weight in a distant band can pull a mark far out, and the centre too.", "Densities of states are of both spins, and are converged to about 5%, except beside narrow peaks and in dips. Those at the Fermi level are averaged over about 0.1 eV, so beside a steep edge they take in its tail.", "The rest of the states lies in shells that aren't named, such as most elements' outer s, or in no orbital, as between the atoms. Most metals' empty p shells aren't projected on, so their neighbours' counts and shares take in part of that weight."], "values": {"filled_shells": {"Zr 4d": {"electrons_per_atom": 3.1, "centre_eV": -2.5, "lower_mark_eV": null, "upper_mark_eV": -0.5}, "Zn 3d": {"electrons_per_atom": 10.0, "centre_eV": -7.63, "lower_mark_eV": -8.0, "upper_mark_eV": -7.2}, "C 2p": {"electrons_per_atom": 3.2, "centre_eV": -3.35, "lower_mark_eV": -4.6, "upper_mark_eV": -2.4}}, "states_at_the_fermi_level_per_eV_per_atom": 0.29, "mean_states_per_eV_per_atom_in_ranges_from_the_fermi_level": {"−1.5 to 0 eV": 0.45, "−0.3 to 0 eV": 0.3, "0 to 0.3 eV": 0.37, "0 to 1.5 eV": 0.53}, "shares_at_the_fermi_level_percent": {"Zr 4d": 63, "C 2p": 6, "Zn 3d": 1, "the rest": 31}, "states_at_the_fermi_level_per_eV_per_atom_of_its_element": {"Zr 4d": 0.46, "Zn 3d": 0.004, "C 2p": 0.084}}, "structure": {"cell": {"a": 3.303, "c": 26.271}, "sites": [["Zr", "6c", 0, 0, 0.382], ["Zn", "6c", 0, 0, 0.1337], ["C", "3a", 0, 0, 0]], "relaxed_in": "r²SCAN", "starting_structure": "a guess, made by putting other elements into a known structure and scaling its cell"}, "ground_state": {"method": "r²SCAN", "program": "our DFT code", "energy_above_hull_meV_per_atom": 185, "magnetic_order": "none"}, "notes_on_the_results": {"notes": ["Part of Zr 4d lies far down, among the s bands, which pull its lower mark down to −6.9 eV, so that isn't given as a value.", "Within 1.5 eV of the Fermi level the density of states, per eV and atom and averaged over about 0.1 eV, is highest (0.87) at +1.25 eV. Within 1.5 eV of the Fermi level it is lowest (0.28) at −0.05 eV."]}, "run_times": {"this_property": ["Our DFT code, r²SCAN single point with density of states (5 atoms, 12×12×12 k-mesh, 23×23×23 k-mesh for the density of states): 19 s on 16 vCPUs (AMD EPYC)."]}}